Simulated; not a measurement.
{"formula": "K3NpZr2Te6", "space_group": "P-1", "property": "magnetic ground state among collinear orders", "method": {"name": "r²SCAN+rVV10", "program": "dft", "known_error": "On compounds of Ce, Yb and the actinides in our tests, it told rightly whether a magnet has a net moment or is an antiferromagnet in 29 of 41, and gave moments to 30 of 43 that have no magnetic order."}, "notes": ["The moments are spins alone, and a site's is that within a sphere whose radius is about 0.4 of its atom's shortest bond.", "A label such as Te1 counts that element's sites, in the structure's order.", "The values with spin–orbit coupling rest on a further run, with no atom moved and the spins started along c. All the others leave it out. A small change in an actinide's spin doesn't show that the coupling matters little.", "The polarisation is averaged over about 0.1 eV.", "A partly filled 5f shell has several states in r²SCAN, and a calculation can end in one that is up to 0.1 eV per atom above the lowest, with another gap and another ranking of the magnetic orders. In our tests, r²SCAN's volumes for metals with moments on uranium, plutonium or americium ran from 6% too small to 15% too large. An order of the 5f electrons can distort a crystal far more here than it really does: in our tests it strained a cubic one by 3.5%.", "The moments on neptunium are the spins alone, without the orbital moment, which opposes the spin and is usually as large or larger. The real moments on neptunium, and their order, may be quite different, and in many such metals they vanish.", "r²SCAN+rVV10 can give a metal moments that are too large, or that the real one lacks, and can choose the wrong order."], "caution": "Some of these results are doubtful; see the notes after them.", "values": {"magnetic_order": "ferromagnetic", "kind_of_order_is_decided_in_this_method": false, "net_moment_μB_per_formula_unit": 5.97, "magnetisation_T": 0.18, "site_moments_μB": {"Np": 3.86, "Zr": 0.56, "Te1": -0.03}, "spin_polarisation_at_fermi_level_percent": 71, "with_spin_orbit": {"sizes_of_spin_moments_μB": {"Np": 3.7, "Zr": 0.54}, "net_spin_moment_μB_per_formula_unit": 5.77}, "without_it_on_the_same_k_points": {"sizes_of_spin_moments_μB": {"Np": 3.86, "Zr": 0.53}, "net_spin_moment_μB_per_formula_unit": 5.89}, "list_of_orders_from_another_structure_or_filling": [{"order": "spins opposed in half of the Zr–Zr pairs at 4.24 Å, all of the Np–Zr pairs at 4.26 Å, half of the Np–Np pairs at 7.50 Å and half of the Zr–Zr pairs at 8.50 Å (0.2 μB on Zr)", "energy_meV_per_magnetic_atom": -44}, {"order": "spins opposed in half of the Zr–Zr pairs at 4.24 Å, none of the Np–Zr pairs at 4.26 Å, half of the Np–Np pairs at 7.50 Å and half of the Zr–Zr pairs at 8.50 Å (0.4 μB on Zr)", "energy_meV_per_magnetic_atom": -40}, {"order": "spins opposed in all of the Np–Np pairs at 7.50 Å (no moment on Zr)", "energy_meV_per_magnetic_atom": -29}, {"order": "parallel spins", "energy_meV_per_magnetic_atom": 0}, {"order": "spins opposed in all of the Zr–Zr pairs at 4.24 Å, none of the Np–Zr pairs at 4.26 Å, all of the Np–Np pairs at 7.50 Å and none of the Zr–Zr pairs at 8.50 Å (0.2 μB on Zr)", "energy_meV_per_magnetic_atom": 31}]}, "structure": {"cell": {"a": 7.431, "b": 7.433, "c": 8.577, "alpha": 82.31, "beta": 72.76, "gamma": 61.02}, "sites": [["K", "1a", 0, 0, 0], ["K", "2i", 0.3473, 0.3175, 0.0016], ["Np", "1f", 0.5, 0, 0.5], ["Zr", "2i", 0.1568, 0.653, 0.4988], ["Te", "2i", 0.082, 0.3461, 0.7185], ["Te", "2i", 0.2167, 0, 0.2964], ["Te", "2i", 0.4289, 0.6499, 0.7065]], "relaxed_in": "r²SCAN+rVV10", "starting_structure": "a calculated one from the Alexandria database"}, "ground_state": {"method": "r²SCAN+rVV10", "program": "dft", "energy_above_hull_meV_per_atom": 24}, "notes_on_the_results": {"notes": ["By their coarse meshes of k-points, the list's energies can be several meV off.", "The crystal's relaxation began in space group C2/m with 12 atoms in the primitive cell, and didn't keep that symmetry.", "The magnetic order is undecided, since an order that lay near or below parallel spins in rougher runs has no final run on this structure. The values are for the lowest that has one.", "This is the lowest state found from 12 collinear starts. The list's distances and energies, per Np or Zr atom, are from rougher runs with fewer k-points, on the structure to which parallel spins first relaxed. With the two compared states relaxed and with the full k-points, the best other state lies 21 meV per Np or Zr atom higher. The list leaves out further states, from −2.2 up.", "Parallel spins gain 78 meV per Np or Zr atom by a distortion that changes the crystal's symmetry, to which an opposed order led. Much of that gain may come from another filling of the f orbitals, and not from the atoms' moves.", "Another order, which lay 29 meV per Np or Zr atom below parallel spins in the rougher runs, has no final run on this state's structure. So their lead may be smaller.", "The list is from before parallel spins gained 78 meV per Np or Zr atom, so its differences hold much of that gain, and aren't couplings of the spins.", "The minority spin has a gap of 1.32 eV, with the Fermi level within 0.05 eV of its upper edge. DFT can miss strong correlation in the 5f bands of neptunium, so the real states at the Fermi level may be quite different."]}}